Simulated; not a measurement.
{"formula": "Tl2UPuO6", "space_group": "Fm-3m", "property": "effective masses", "method": {"name": "r²SCAN without spin–orbit coupling or phonons, as the bare bands' conductivity masses, averaged over each edge's carriers at 300 K", "program": "The DFT code and BoltzTraP2 26.3.1"}, "notes": ["The distance to the next band is the least at one k-point, among the states within 0.1 eV of the edge.", "The masses are averaged over magnetic domains.", "A density-of-states mass is that of one band with both spins which would hold as many carriers.", "The moments are held in their order, which a real crystal may have lost at 300 K. Another order, even of nearly the same energy, can halve or double a heavy mass.", "In reality an actinide's 5f bands are much changed by spin–orbit coupling and by correlation, which are left out, so the figures for any edge that is made of them are only a rough guide.", "The remaining notes are on the crystal's structure and ground state.", "A partly filled 5f shell has several states in r²SCAN, and a calculation can end in one that is up to 0.1 eV per atom above the lowest, with another gap and another ranking of the magnetic orders.", "r²SCAN puts the filled 5f levels of plutonium too high and the empty ones too low, so the real gap may be much wider than r²SCAN's, as it was by 1.5 to 2 eV in our tests of three dioxides.", "The ground state's two gaps alone don't show whether spin–orbit coupling has inverted the bands.", "With spin–orbit coupling a gap in r²SCAN is usually too narrow, unless the bands are inverted, so it needn't be nearer the real one than the gap without.", "r²SCAN can choose the wrong magnetic order, or give one to a crystal that really has none."], "caution": "Some of these results are doubtful; see the notes after them.", "structure": {"cell": {"a": 8.663}, "sites": [["Tl", "8c", 0.25, 0.25, 0.25], ["U", "4a", 0, 0, 0], ["Pu", "4b", 0.5, 0.5, 0.5], ["O", "24e", 0.2417, 0, 0]], "relaxed_in": "r²SCAN", "starting_structure": "a calculated one from the Alexandria database"}, "values": {"electron_mass_mₑ": 16, "electron_density_of_states_mass_mₑ": 22, "effective_density_of_conduction_states_at_300_K_per_cm3": 2.6e+21, "conduction_bottom_at": "X", "distance_to_the_next_conduction_band_of_its_spin_eV": 0.02, "distance_to_the_conduction_bottom_of_the_other_spin_eV": 0.0, "hole_mass_mₑ": 3.3, "hole_density_of_states_mass_mₑ": 4.0, "effective_density_of_valence_states_at_300_K_per_cm3": 2e+20, "valence_top_at": "X", "distance_to_the_next_valence_band_of_its_spin_eV": 0.2, "distance_to_the_valence_top_of_the_other_spin_eV": 0.68}, "ground_state": {"method": "r²SCAN", "program": "dft", "energy_above_hull_meV_per_atom": 64, "magnetic_order": "ferromagnetic"}, "notes_on_the_results": {"notes": ["HSE06 puts the conduction bottom at Γ, so the electrons' masses may differ from these.", "HSE06 puts the valence top in the other spin, so the holes' masses may differ from these.", "The gap of these bands, 0.99 eV, is well under HSE06's, 2.60, so their edges may be other states than the real ones, or have other shapes.", "The remaining notes are on the crystal's structure and ground state.", "The ground state's moments on plutonium are the spins alone, without the orbital moments that spin–orbit coupling brings. The real moments on plutonium, and their order, may be quite different, or they may vanish.", "A distortion to a lower symmetry strains the crystal by up to 0.7% and shifts atoms by up to 0.03 Å, which is averaged out in the structure that is given."], "on_the_method": {"known_error": "We have no test on magnets or on bands as narrow as its electrons' and holes', whose masses depend strongly on the functional, and whose real carriers often hop as small polarons."}}, "run_times": {"this_property": ["r²SCAN single point with band energies, 5 runs (10 atoms, 6×6×6 k-mesh, spin-polarised): from 41 s to 59 s (both of those: bands at 320 k-points) on 16 vCPUs (Intel Xeon), summing to 4.0 min.", "BoltzTraP2, band interpolation and Boltzmann transport (10 atoms, 8 bands, 427 irreducible k-points): 9 s on 4 vCPUs (Intel Xeon).", "Together these used 65 vCPU-minutes."]}}